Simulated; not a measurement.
{"series": "Wurtzites with 4 Ca on cation sites and 4 Zr on cation sites, in a cell of 48 formula units, stress-free", "what_changes": "the host", "about": "These values are gathered from the members' own records, and the series may have further members that aren't given here. A pair of members is compared in the methods that have both. The methods disagree on it if two put it in opposite orders, each by more than any stated margin, and it's otherwise too close to tell if one is within that margin. Signs are counted likewise. A percentage is null where the mean size is within the margin. Agreement between methods doesn't show that they're right.", "quantities": [{"quantity": "the rock salt phase's energy over the wurtzite phase's, in meV per formula unit", "methods_and_checks": ["DFT, from structures that the learned potential PET-MAD proposed. Each semilocal functional has its own relaxations, and any other method is a single point on those of r²SCAN+rVV10. Rock salt's cations are always quasi-random. The nearest checks against measurements follow, for r²SCAN+rVV10. The dopant's share past which rock salt is lower than wurtzite, against where it first appears in films: 33% off on 4 values (mark 25%). This missed our marks. It's 49% against 35 to 40% in AlScN, 37% against 58% in ZnMgO, and 19% against 30% in AlCrN."], "members": [{"member": "AlN", "r²SCAN+rVV10": 282.6, "r²SCAN": 325.3, "PBEsol": 188.3, "LDA": 174.1, "HSE06": 281.3}, {"member": "GaN", "r²SCAN+rVV10": 599.1, "r²SCAN": 639.2, "PBEsol": 562.1, "LDA": 570.4, "HSE06": 656.3}, {"member": "Al0.75Sc0.25N", "r²SCAN+rVV10": 105.0, "r²SCAN": 150.0, "PBEsol": 34.7, "LDA": 11.1, "HSE06": 119.7}], "agreement": {"margin": 2.0, "all methods": {"on_each_member's_sign": {"agree": 3, "disagree": 0}, "on_each_pair's_order": {"agree": 3, "disagree": 0}}, "r²SCAN against r²SCAN+rVV10": {"on_each_member's_sign": {"agree": 3, "disagree": 0}, "on_each_pair's_order": {"agree": 3, "disagree": 0}, "mean_difference": 42.6, "mean_absolute_difference_as_percent_of_the_mean_size": 13.0, "mean_absolute_difference_in_changes_between_members_as_percent_of_their_mean_size": 1.0}, "PBEsol against r²SCAN+rVV10": {"on_each_member's_sign": {"agree": 3, "disagree": 0}, "on_each_pair's_order": {"agree": 3, "disagree": 0}, "mean_difference": -67.2, "mean_absolute_difference_as_percent_of_the_mean_size": 20.4, "mean_absolute_difference_in_changes_between_members_as_percent_of_their_mean_size": 11.6}, "LDA against r²SCAN+rVV10": {"on_each_member's_sign": {"agree": 3, "disagree": 0}, "on_each_pair's_order": {"agree": 3, "disagree": 0}, "mean_difference": -77.0, "mean_absolute_difference_as_percent_of_the_mean_size": 23.4, "mean_absolute_difference_in_changes_between_members_as_percent_of_their_mean_size": 16.2}, "HSE06 against r²SCAN+rVV10": {"on_each_member's_sign": {"agree": 3, "disagree": 0}, "on_each_pair's_order": {"agree": 3, "disagree": 0}, "mean_difference": 23.5, "mean_absolute_difference_as_percent_of_the_mean_size": 7.4, "mean_absolute_difference_in_changes_between_members_as_percent_of_their_mean_size": 11.8}}}, {"quantity": "the wurtzite phase's gap, in eV", "methods_and_checks": ["DFT, from structures that the learned potential PET-MAD proposed. Each semilocal functional has its own relaxations, and any other method is a single point on those of r²SCAN+rVV10. The gap counts a defect's level. The nearest checks against measurements follow. The HSE06 gap, against AlScN, AlBN, AlYN and ZnMgO films: 12% off on 13 values (mark 10%); the changes are 39% off; 7 of 8 go the right way. This missed our marks."], "members": [{"member": "AlN", "r²SCAN+rVV10": 2.63, "r²SCAN": 2.64, "PBEsol": 2.26, "LDA": 2.24, "HSE06": 3.46}, {"member": "GaN", "r²SCAN+rVV10": 2.07, "r²SCAN": 2.07, "PBEsol": 1.63, "LDA": 1.81, "HSE06": 2.95}, {"member": "Al0.75Sc0.25N", "r²SCAN+rVV10": 2.33, "r²SCAN": 2.35, "PBEsol": 2.0, "LDA": 1.96, "HSE06": 3.13}], "agreement": {"margin": 0.03, "all methods": {"on_each_member's_sign": {"agree": 3, "disagree": 0}, "on_each_pair's_order": {"agree": 3, "disagree": 0}}, "r²SCAN against r²SCAN+rVV10": {"on_each_member's_sign": {"agree": 3, "disagree": 0}, "on_each_pair's_order": {"agree": 3, "disagree": 0}, "mean_difference": 0.01, "mean_absolute_difference_as_percent_of_the_mean_size": 0.4, "mean_absolute_difference_in_changes_between_members_as_percent_of_their_mean_size": 3.6}, "PBEsol against r²SCAN+rVV10": {"on_each_member's_sign": {"agree": 3, "disagree": 0}, "on_each_pair's_order": {"agree": 3, "disagree": 0}, "mean_difference": -0.38, "mean_absolute_difference_as_percent_of_the_mean_size": 16.2, "mean_absolute_difference_in_changes_between_members_as_percent_of_their_mean_size": 19.6}, "LDA against r²SCAN+rVV10": {"on_each_member's_sign": {"agree": 3, "disagree": 0}, "on_each_pair's_order": {"agree": 3, "disagree": 0}, "mean_difference": -0.34, "mean_absolute_difference_as_percent_of_the_mean_size": 14.5, "mean_absolute_difference_in_changes_between_members_as_percent_of_their_mean_size": 23.2}, "HSE06 against r²SCAN+rVV10": {"on_each_member's_sign": {"agree": 3, "disagree": 0}, "on_each_pair's_order": {"agree": 3, "disagree": 0}, "mean_difference": 0.837, "mean_absolute_difference_as_percent_of_the_mean_size": 35.7, "mean_absolute_difference_in_changes_between_members_as_percent_of_their_mean_size": 14.3}}}, {"quantity": "the barrier to uniform reversal by the layered hexagonal structure, in meV per formula unit", "methods_and_checks": ["DFT, from structures that the learned potential PET-MAD proposed. Each semilocal functional has its own relaxations, and any other method is a single point on those of r²SCAN+rVV10. A barrier is its top over the starting state, so it leaves out the larger climb from any lower structure on the way. Barriers have no measured values. The nearest checks against measurements follow, for r²SCAN+rVV10. The steepest slope of a uniform reversal's energy against its polarisation, in stress-free cells, against alloy films' coercive fields: 4.0 times as large on 9 values (mark 50%). This missed our marks. In clamped AlScN it's 6 times. Films switch by nuclei and moving walls. That slope's relative changes, against those of coercive fields: the changes are 39% off; 12 of 14 go the right way. This met our marks."], "members": [{"member": "AlN", "r²SCAN+rVV10": 195.0, "r²SCAN": 204.8, "PBEsol": 153.4, "LDA": 149.8, "HSE06": 191.1}, {"member": "GaN", "r²SCAN+rVV10": 340.0, "r²SCAN": 348.3, "PBEsol": 316.0, "LDA": 324.8, "HSE06": 345.5}, {"member": "Al0.75Sc0.25N", "r²SCAN+rVV10": 81.8, "r²SCAN": 91.5, "PBEsol": 49.6, "LDA": 41.9, "HSE06": 79.8}], "agreement": {"margin": 2.0, "all methods": {"on_each_member's_sign": {"agree": 3, "disagree": 0}, "on_each_pair's_order": {"agree": 3, "disagree": 0}}, "r²SCAN against r²SCAN+rVV10": {"on_each_member's_sign": {"agree": 3, "disagree": 0}, "on_each_pair's_order": {"agree": 3, "disagree": 0}, "mean_difference": 9.27, "mean_absolute_difference_as_percent_of_the_mean_size": 4.5, "mean_absolute_difference_in_changes_between_members_as_percent_of_their_mean_size": 0.6}, "PBEsol against r²SCAN+rVV10": {"on_each_member's_sign": {"agree": 3, "disagree": 0}, "on_each_pair's_order": {"agree": 3, "disagree": 0}, "mean_difference": -32.6, "mean_absolute_difference_as_percent_of_the_mean_size": 15.9, "mean_absolute_difference_in_changes_between_members_as_percent_of_their_mean_size": 6.8}, "LDA against r²SCAN+rVV10": {"on_each_member's_sign": {"agree": 3, "disagree": 0}, "on_each_pair's_order": {"agree": 3, "disagree": 0}, "mean_difference": -33.4, "mean_absolute_difference_as_percent_of_the_mean_size": 16.3, "mean_absolute_difference_in_changes_between_members_as_percent_of_their_mean_size": 11.6}, "HSE06 against r²SCAN+rVV10": {"on_each_member's_sign": {"agree": 3, "disagree": 0}, "on_each_pair's_order": {"agree": 3, "disagree": 0}, "mean_difference": -0.133, "mean_absolute_difference_as_percent_of_the_mean_size": 1.8, "mean_absolute_difference_in_changes_between_members_as_percent_of_their_mean_size": 3.6}}}, {"quantity": "the barrier on the lowest free path found, in meV per formula unit", "methods_and_checks": ["DFT, from structures that the learned potential PET-MAD proposed. Each semilocal functional has its own relaxations, and any other method is a single point on those of r²SCAN+rVV10. A barrier is its top over the starting state, so it leaves out the larger climb from any lower structure on the way. On a free path the rows of atoms needn't reverse in step, so its barrier depends on the cell's size. The main method is r²SCAN+rVV10. The other methods have only the saddle that is highest in the main one. Barriers have no measured values. The nearest checks against measurements follow, for r²SCAN+rVV10. The steepest slope of a uniform reversal's energy against its polarisation, in stress-free cells, against alloy films' coercive fields: 4.0 times as large on 9 values (mark 50%). This missed our marks. In clamped AlScN it's 6 times. Films switch by nuclei and moving walls. That slope's relative changes, against those of coercive fields: the changes are 39% off; 12 of 14 go the right way. This met our marks."], "members": [{"member": "AlN", "r²SCAN+rVV10": 71.4, "r²SCAN": 68.6, "PBEsol": 68.3, "LDA": 70.9, "HSE06": 67.7}, {"member": "GaN", "r²SCAN+rVV10": 92.3, "r²SCAN": 87.5, "PBEsol": 85.6, "LDA": 91.3, "HSE06": 84.2}, {"member": "Al0.75Sc0.25N", "note": "Its own record lists a doubt. In LDA no saddle was found near the free path's top, so it has no value there.", "r²SCAN+rVV10": 49.1, "r²SCAN": 48.1, "PBEsol": 43.7, "HSE06": 47.4}], "agreement": {"margin": 2.0, "all methods": {"on_each_member's_sign": {"agree": 3, "disagree": 0}, "on_each_pair's_order": {"agree": 3, "disagree": 0}}, "r²SCAN against r²SCAN+rVV10": {"on_each_member's_sign": {"agree": 3, "disagree": 0}, "on_each_pair's_order": {"agree": 3, "disagree": 0}, "mean_difference": -2.87, "mean_absolute_difference_as_percent_of_the_mean_size": 4.0, "mean_absolute_difference_in_changes_between_members_as_percent_of_their_mean_size": 8.8}, "PBEsol against r²SCAN+rVV10": {"on_each_member's_sign": {"agree": 3, "disagree": 0}, "on_each_pair's_order": {"agree": 3, "disagree": 0}, "mean_difference": -5.07, "mean_absolute_difference_as_percent_of_the_mean_size": 7.1, "mean_absolute_difference_in_changes_between_members_as_percent_of_their_mean_size": 8.3}, "HSE06 against r²SCAN+rVV10": {"on_each_member's_sign": {"agree": 3, "disagree": 0}, "on_each_pair's_order": {"agree": 3, "disagree": 0}, "mean_difference": -4.5, "mean_absolute_difference_as_percent_of_the_mean_size": 6.3, "mean_absolute_difference_in_changes_between_members_as_percent_of_their_mean_size": 14.8}, "LDA against r²SCAN+rVV10": {"on_each_member's_sign": {"agree": 2, "disagree": 0}, "on_each_pair's_order": {"agree": 1, "disagree": 0}, "mean_difference": -0.75, "mean_absolute_difference_as_percent_of_the_mean_size": 0.9, "mean_absolute_difference_in_changes_between_members_as_percent_of_their_mean_size": 2.4}}}, {"quantity": "the polarisation that reverses by the layered hexagonal structure, in μC/cm²", "methods_and_checks": ["DFT, from structures that the learned potential PET-MAD proposed. Each semilocal functional has its own relaxations, and any other method is a single point on those of r²SCAN+rVV10. The nearest checks against measurements follow, for r²SCAN+rVV10. The polarisation, against the remanent one of AlScN, AlBN, AlYN, AlGdN, GaScN and ZnMgO films: 7% off on 15 values (mark 10%); the changes are 37% off; 6 of 6 go the right way. This met our marks."], "members": [{"member": "AlN", "r²SCAN+rVV10": 121.8, "r²SCAN": 121.7, "PBEsol": 120.7, "LDA": 122.0}, {"member": "GaN", "r²SCAN+rVV10": 123.0, "r²SCAN": 122.6, "PBEsol": 122.9, "LDA": 125.1}, {"member": "Al0.75Sc0.25N", "r²SCAN+rVV10": 101.2, "r²SCAN": 102.3, "PBEsol": 98.3, "LDA": 97.4}], "agreement": {"margin": 0.3, "all methods": {"on_each_member's_sign": {"agree": 3, "disagree": 0}, "on_each_pair's_order": {"agree": 3, "disagree": 0}}, "r²SCAN against r²SCAN+rVV10": {"on_each_member's_sign": {"agree": 3, "disagree": 0}, "on_each_pair's_order": {"agree": 3, "disagree": 0}, "mean_difference": 0.2, "mean_absolute_difference_as_percent_of_the_mean_size": 0.5, "mean_absolute_difference_in_changes_between_members_as_percent_of_their_mean_size": 6.9}, "PBEsol against r²SCAN+rVV10": {"on_each_member's_sign": {"agree": 3, "disagree": 0}, "on_each_pair's_order": {"agree": 3, "disagree": 0}, "mean_difference": -1.37, "mean_absolute_difference_as_percent_of_the_mean_size": 1.2, "mean_absolute_difference_in_changes_between_members_as_percent_of_their_mean_size": 12.8}, "LDA against r²SCAN+rVV10": {"on_each_member's_sign": {"agree": 3, "disagree": 0}, "on_each_pair's_order": {"agree": 3, "disagree": 0}, "mean_difference": -0.5, "mean_absolute_difference_as_percent_of_the_mean_size": 1.8, "mean_absolute_difference_in_changes_between_members_as_percent_of_their_mean_size": 27.1}}}]}